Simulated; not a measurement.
{"formula": "NbIrCuGa", "space_group": "F-43m", "property": "effective masses", "method": {"name": "r²SCAN without spin–orbit coupling or phonons, as the bare bands' conductivity masses, averaged over each edge's carriers at 300 K", "program": "The DFT code and BoltzTraP2 26.3.1"}, "notes": ["The distance to the next band is the least at one k-point, among the states within 0.1 eV of the edge.", "Spin–orbit coupling on its heavy atoms can change the masses markedly.", "Spin–orbit coupling splits a degenerate valence top, and in our tests on nine cubic crystals made the holes' density-of-states mass 1.8 times lighter.", "The remaining notes are on the crystal's structure and ground state.", "In an intermetallic compound, boride, carbide or silicide of a transition metal, the gap in r²SCAN can be too wide as well as too narrow."], "caution": "Some of these results are doubtful; see the notes after them.", "structure": {"cell": {"a": 6.161}, "sites": [["Nb", "4a", 0, 0, 0], ["Ir", "4c", 0.25, 0.25, 0.25], ["Cu", "4d", 0.75, 0.75, 0.75], ["Ga", "4b", 0.5, 0.5, 0.5]], "relaxed_in": "r²SCAN", "starting_structure": "a calculated one from the Open Quantum Materials Database"}, "values": {"electron_mass_mₑ": 0.36, "electron_density_of_states_mass_mₑ": 0.78, "effective_density_of_conduction_states_at_300_K_per_cm3": 1.7e+19, "conduction_bottom_at": "X", "distance_to_the_next_conduction_band_eV": 0.16, "hole_mass_mₑ": 1.1, "hole_density_of_states_mass_mₑ": 4.8, "effective_density_of_valence_states_at_300_K_per_cm3": 2.7e+20, "valence_top_at": "L", "distance_to_the_next_valence_band_eV": 0.0}, "ground_state": {"method": "r²SCAN", "program": "dft", "energy_above_hull_meV_per_atom": 85, "magnetic_order": "none"}, "notes_on_the_results": {"notes": ["Two bands meet at the valence top, to within 5 meV.", "The gap of these bands, 0.34 eV, is well under HSE06's with spin–orbit coupling, 0.76, so their edges may be other states than the real ones, or have other shapes."], "on_the_method": {"known_error": "These bands' gap is far from HSE06's, which our tests don't cover, and a light band's mass can then be off by a factor of two or more."}}, "run_times": {"this_property": ["r²SCAN single point with band energies, 6 runs (4 atoms, 7×7×7 k-mesh): from 7 s (bands at 45 k-points) to 29 s (bands at 320 k-points) on 4 vCPUs (Intel Xeon), summing to 1.8 min.", "BoltzTraP2, band interpolation and Boltzmann transport (4 atoms, 4 bands, 704 irreducible k-points): 68 s on 4 vCPUs (AMD EPYC).", "Together these used 12 vCPU-minutes."]}}